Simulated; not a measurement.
{"title": "GaCl(g) → GaCl*, on Si(001)-2×1", "sort": "adsorption of a growth species", "process": "epitaxy on Si from the vapour, or its doping, pretreatment or contamination", "equation": "GaCl(g) → GaCl*", "surface": "Si(001)-2×1: rows of dimers, eight to a cell. It is clean. In the equation, * marks a group on the surface.", "molecules": ["gallium monochloride"], "series": [{"series": "adsorption of a growth species, as the reaction changes (crystal: Si; face: (001)-2×1; cover: none)", "what_changes": "the reaction", "here": "GaCl(g) → GaCl*"}, {"series": "adsorption of a growth species, as the crystal changes (reaction: GaCl(g) → GaCl*; face: (001)-2×1; cover: none)", "what_changes": "the crystal", "here": "Si"}, {"series": "adsorption of a growth species, as the face changes (reaction: GaCl(g) → GaCl*; crystal: Si; cover: none)", "what_changes": "the face", "here": "(001)-2×1"}, {"series": "adsorption of a growth species, as the top layers change (reaction: GaCl(g) → GaCl*; crystal: Si; face: (001)-2×1; cover: none)", "what_changes": "the top layers", "here": "the crystal's own"}], "method": {"slab": "The slab has 7 atomic layers, and was built at the bulk's r²SCAN+rVV10 lattice constants. Its lowest two layers are held, as is the underside's ending of H. The top's reconstruction and cover were chosen, and weren't tested against others. For this record DFT relaxed all but the 64 held atoms of the slab's 144 (Si₁₁₂H₃₂), in a periodic cell of 15.37 by 15.37 Å at 90° (2.36 nm²) that is 25 Å high.", "dft": "Plane-wave PAW DFT in our DFT code, with a cutoff of 510 eV (around which the plane waves fade out), the single k-point (0.25, 0.25), Gaussian smearing of 0.02 eV and a dipole correction. Each gas is one molecule in a box, at the same cutoff. Structures were converged on r²SCAN+rVV10's own forces, to 0.03 eV/Å unless a doubt says otherwise, by our optimiser, in which a learned potential only chooses the next point. Each energy is then a single point with a search for lower electronic states, magnetic ones included. The values in HSE06-D3(BJ), rev-vdW-DF2 and RPBE are such single points on r²SCAN+rVV10's structures, and not those methods' own minima or saddles. RPBE has no dispersion term, so can put a state that dispersion binds, as it does a large adsorbed molecule, far too high.", "search": "Where a state's sites or forms were searched, that was done with the potential PET-MAD (PET-MAD-S 1.6, learned from r²SCAN without spin), with D3(BJ) added. DFT relaxed the lowest few, and its lowest is given, passing over any that were seen to have split or swapped atoms. A lower form may exist."}, "known_errors": ["This sort of step hasn't been checked against measurements. Where 17 of our saddles' energies from the gas were set against experiments, mostly for small molecules on silicon and metals, r²SCAN+rVV10 was off by 0.38 eV on average (70% of their mean size), and too low in 16. On the same structures the error was 0.30 eV (55%) in rev-vdW-DF2, 0.28 eV (51%) in RPBE.", "On our structures, mostly of non-metals, VASP's single points repeated 133 of r²SCAN+rVV10's barriers to 0.008 eV on average (1% of their mean size), and 159 reaction energies to 0.012 eV (1%). A finer k-mesh moved such values by under 0.01 eV on average (under 1%), and by 0.17 eV at most.", "Energies are electronic ones, extrapolated to no smearing, with no zero-point, thermal or entropy terms and no spin–orbit coupling. They hold for this slab and coverage, and the slab's size wasn't varied for this case."], "values": [{"quantity": "adsorption energy", "definition": "The energy with the molecule in the lowest place that was found, less that of the surface and the molecule apart, so it's negative where it binds. No path from the gas was calculated.", "eV": {"r²SCAN+rVV10": -1.74, "HSE06-D3(BJ)": -1.67, "rev-vdW-DF2": -1.33, "RPBE": -0.8}, "agreement": "The slab's 3 methods with dispersion agree on the sign, and span 0.41 eV, or 24% of r²SCAN+rVV10's value. RPBE, without dispersion, has the same sign as r²SCAN+rVV10."}], "notes": ["HSE06-D3(BJ)'s values are less sure, since the program warned of the state “the surface” and the state “GaCl on the surface” (dispersion reference change)."], "states": {"about": "All of these are r²SCAN+rVV10's, unless a key names another method. An atom's number is its place in the cell, and a bonded neighbour is any atom within about 1.3 times the sum of the covalent radii, which at a saddle can be a mere contact. Bader's charges are left out where their basins were doubtful, and on a slab with covalent bonds between like atoms, where their signs can mislead. Löwdin's are on another scale, and are too positive by the electrons that their orbitals miss, as their mean shows. A slab's gap and edges are those of the whole thin slab at its k-points, surface states and underside included, so they aren't the material's own. Those points omit Γ, so they can overstate even the slab's gap, and serve only to compare states. Where a molecule has no bound empty level, its LUMO is a state of its box. The dipole is the whole cell's, and is positive where its positive end is on top.", "each": [{"state": "the surface", "formula": "Si₁₁₂H₃₂", "forms_relaxed_by_dft": 2, "loewdin_charges_e": {"mean of all atoms": 0.04}, "gap_eV": {"r²SCAN+rVV10": 0.58, "HSE06-D3(BJ)": 0.96}, "band_edges_from_the_vacuum_eV": {"r²SCAN+rVV10": {"highest_filled": -5.35, "lowest_empty": -4.76}, "HSE06-D3(BJ)": {"highest_filled": -5.51, "lowest_empty": -4.55}}, "dipole_e_Å": -0.33}, {"state": "GaCl in the gas", "formula": "GaCl", "bonded_neighbours_Å": {"Ga1": "Cl2 2.20", "Cl2": "Ga1 2.20"}, "loewdin_charges_e": {"Ga1": 0.37, "Cl2": -0.3, "mean of all atoms": 0.04}, "homo_lumo_gap_eV": {"r²SCAN+rVV10": 4.64, "HSE06-D3(BJ)": 5.15}}, {"state": "GaCl on the surface", "formula": "GaSi₁₁₂H₃₂Cl", "forms_relaxed_by_dft": 8, "bonded_neighbours_Å": {"Ga145": "Cl146 2.18, Si11 2.45, Si15 2.47, Si27 2.84", "Cl146": "Ga145 2.18"}, "loewdin_charges_e": {"Ga145": 0.29, "Cl146": -0.26, "mean of all atoms": 0.04}, "gap_eV": {"r²SCAN+rVV10": 0.55, "HSE06-D3(BJ)": 0.9}, "band_edges_from_the_vacuum_eV": {"r²SCAN+rVV10": {"highest_filled": -5.3, "lowest_empty": -4.74}, "HSE06-D3(BJ)": {"highest_filled": -5.43, "lowest_empty": -4.53}}, "dipole_e_Å": -0.35, "positions_Å": "Si11 8.52 7.80 14.95; Si15 8.40 11.44 14.99; Si27 7.83 9.61 13.56; Ga145 7.61 9.55 16.39; Cl146 5.56 9.89 17.03"}]}, "run_times": ["relaxations with the learned potential PET-MAD and D3(BJ) (146 atoms): 286 s on 8 vCPUs (Intel Xeon).", "r²SCAN+rVV10 relaxation in our DFT code, with the learned potential PET-MAD choosing the steps, 10 runs (144 to 146 atoms): 52 to 386 s each on 16 vCPUs (AMD EPYC, AMD EPYC 9R45, Intel Xeon).", "r²SCAN+rVV10 single point in our DFT code, with a search for lower electronic states, 10 runs (144 to 146 atoms): 122 to 367 s each on 16 vCPUs (AMD EPYC, Intel Xeon).", "rev-vdW-DF2 single point in our DFT code, with a search for lower electronic states, 2 runs (144 to 146 atoms): 55 to 77 s each on 16 vCPUs (AMD EPYC).", "RPBE single point in our DFT code, with a search for lower electronic states, 2 runs (144 to 146 atoms): 44 to 91 s each on 16 vCPUs (AMD EPYC, Intel Xeon).", "HSE06-D3(BJ) single point in our DFT code, with a search for lower electronic states (144 atoms): 22 s on one H200.", "r²SCAN+rVV10 relaxation of a molecule in our DFT code, with the learned potential PET-MAD choosing the steps (2 atoms): 15 s on 8 vCPUs (AMD EPYC).", "r²SCAN+rVV10 single point of a molecule in our DFT code, with a search for lower electronic states (2 atoms): 13 s on 8 vCPUs (AMD EPYC).", "rev-vdW-DF2 single point of a molecule in our DFT code, with a search for lower electronic states (2 atoms): 8 s on 8 vCPUs (AMD EPYC).", "RPBE single point of a molecule in our DFT code, with a search for lower electronic states (2 atoms): 5 s on 8 vCPUs (AMD EPYC).", "HSE06-D3(BJ) single point of a molecule in our DFT code, with a search for lower electronic states (2 atoms): 11 s on 8 vCPUs (AMD EPYC).", "ωB97M-V single point of a molecule in our DFT code, with a search for lower electronic states (2 atoms): 25 s on 8 vCPUs (AMD EPYC).", "HSE06-D3(BJ) single point in our DFT code, with a search for lower electronic states (146 atoms): 506 s on 16 vCPUs (AMD EPYC)."]}